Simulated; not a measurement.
{"formula": "Sb2Se3", "space_group": "Pnma", "property": "effective masses", "method": {"name": "r²SCAN+rVV10 without spin–orbit coupling or phonons, as the bare bands' conductivity masses, averaged over each edge's carriers at 300 K", "program": "The DFT code and BoltzTraP2 26.3.1", "known_error": "In our tests against HSE06 with spin–orbit coupling, r²SCAN's mean masses were 8% off for the electrons of 12 semiconductors and 13% off for the holes of nine, which were mostly too light."}, "notes": ["A carrier's mass is the harmonic mean over directions.", "The distance to the next band is the least at one k-point, among the states within 0.1 eV of the edge.", "Spin–orbit coupling on its heavy atoms can change the masses markedly.", "Coordinates of k are in the reciprocal axes of the conventional cell.", "The remaining notes are on the crystal's structure and ground state.", "A crystal with this formula and space group has been made, but this one began from another, predicted structure, and needn't have the same arrangement of atoms."], "caution": "Some of these results are doubtful; see the notes after them.", "values": {"electron_mass_mₑ": 0.19, "electron_masses_by_direction_mₑ": {"along b": 0.1, "along c": 0.29, "along a": 0.34}, "electron_density_of_states_mass_mₑ": 0.21, "effective_density_of_conduction_states_at_300_K_per_cm3": 2.4e+18, "conduction_bottom_at": "Γ", "distance_to_the_next_conduction_band_eV": 0.47, "hole_mass_mₑ": 1.2, "hole_masses_by_direction_mₑ": {"along b": 0.93, "along a": 1.3, "along c": 1.7}, "hole_density_of_states_mass_mₑ": 2.0, "effective_density_of_valence_states_at_300_K_per_cm3": 7.1e+19, "valence_top_at": "near k = (0.22, 0, 0)", "distance_to_the_next_valence_band_eV": 0.0}, "measured": ["Measured: electron mass 2.2 m_e."], "structure": {"cell": {"a": 12.352, "b": 3.83, "c": 12.606}, "sites": [["Sb", "4c", 0.0253, 0.25, 0.2429], ["Sb", "4c", 0.2585, 0.25, 0.0665], ["Se", "4c", 0.3853, 0.25, 0.5311], ["Se", "4c", 0.2333, 0.25, 0.2709], ["Se", "4c", 0.5165, 0.25, 0.8826]], "relaxed_in": "r²SCAN+rVV10", "starting_structure": "a calculated one from the Alexandria database"}, "ground_state": {"method": "r²SCAN+rVV10", "program": "dft", "energy_above_hull_meV_per_atom": 68, "magnetic_order": "none"}, "notes_on_the_results": {"notes": ["HSE06 puts the valence top at Γ, so the holes' masses may differ from these.", "The remaining notes are on the crystal's structure and ground state.", "The crystal's relaxation moved far from the starting structure.", "The crystal lies 68 meV per atom above another structure of this formula, a measured one (COD 1537807) in space group Pnma too but with its atoms arranged differently.", "In r²SCAN+rVV10, a gap as narrow as this crystal's is often half the real one, or less."]}, "run_times": {"this_property": ["r²SCAN+rVV10 single point with band energies, 6 runs (20 atoms, 40 k-points): from 20 s (bands at 28 k-points) to 60 s (bands at 320 k-points) on 16 vCPUs, summing to 4.4 min.", "BoltzTraP2, band interpolation and Boltzmann transport (20 atoms, 8 bands, 498 irreducible k-points): 10 s on 4 vCPUs (AMD EPYC).", "Together these used 72 vCPU-minutes."]}}